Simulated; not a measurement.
{"formula": "CaFeHf2N4", "space_group": "Cmcm", "property": "band gap", "method": {"name": "HSE06, without phonons or spin–orbit coupling", "program": "dft", "known_error": "In our tests HSE06 left no gap in two magnets that are measured to have one of about 1 eV or more."}, "notes": ["The calculation keeps the crystal's symmetry, so it could miss a gap that needs orbitals or charges to order, or atoms to pair.", "The remaining notes are on the crystal's structure and ground state.", "r²SCAN can give a metal moments that are too large, or that the real one lacks, and can choose the wrong order."], "caution": "The crystal's structure or ground state is in some doubt; see the notes after the results.", "values": {"band_gap_eV": 0.0}, "structure": {"cell": {"a": 3.224, "b": 10.93, "c": 11.161}, "sites": [["Ca", "4c", 0, 0.1023, 0.25], ["Fe", "4c", 0, 0.8353, 0.25], ["Hf", "8f", 0, 0.3678, 0.0491], ["N", "4a", 0, 0, 0], ["N", "4c", 0, 0.4343, 0.25], ["N", "8f", 0, 0.2637, 0.6097]], "relaxed_in": "r²SCAN", "starting_structure": "a calculated one from the Alexandria database"}, "ground_state": {"method": "r²SCAN", "program": "dft", "energy_above_hull_meV_per_atom": 69, "band_gap_eV": 0.0, "band_gap_with_spin_orbit_eV": 0.0, "magnetic_order": "antiferromagnetic"}, "notes_on_the_results": {"notes": ["The valence and conduction bands overlap, by at least 0.13 eV.", "The remaining notes are on the crystal's structure and ground state.", "In its magnetic order, a distortion strains the crystal by up to 0.3% and shifts atoms by up to 0.04 Å, which is averaged out in the structure that is given.", "Without a U, r²SCAN may turn an insulating nitride with moments into a metal: in our tests HSE06 opened a gap of over 0.3 eV in 12 of 40 such metals."]}, "run_times": {"this_property": ["HSE06 single point with band energies, 2 runs (32 atoms, 40 k-points, bands at 11 k-points, spin-polarised): 2.2 to 5.8 min each on 32 vCPUs.", "PBEsol+U single point, 2 runs (32 atoms, 8 k-points, spin-polarised): 23 to 31 s each on 4 vCPUs.", "PBEsol+U search for the lowest filling of the orbitals (32 atoms, 8 k-points, spin-polarised, light settings): 76 s on 16 vCPUs (Intel Xeon).", "Together these used 4.6 vCPU-hours."]}}